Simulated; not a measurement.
{"formula": "NiAuF6", "space_group": "C2/c", "property": "electric field gradients and quadrupole couplings", "method": {"name": "r²SCAN+U (U = 2.4 eV on Ni)", "program": "our DFT code", "known_error": "These runs use our DFT code's usual PAW data, as the ground state did."}, "notes": ["The gradients are for atoms at rest. Vzz is the tensor's principal value of largest size. A coupling is the size of eQVzz/h, for the isotope's tabulated quadrupole moment Q (Stone, IAEA, INDC(NDS)-0833, 2021). A site's number counts its element's sites in the structure's order.", "Spin–orbit coupling is left out, which can move the gradients at and beside Au. In our tests it moved some heavy elements' by next to nothing, and Bi's in Bi₂Se₃ by over half.", "The gradients are those of the magnetic state, whose order, uneven filling of the orbitals or slight distortion can give a site a gradient or an asymmetry that the structure's symmetry forbids. Where it makes a site's atoms differ, the largest is given. An NQR line leaves out the hyperfine field of that order, which would split it.", "The remaining notes are on the crystal's structure and ground state.", "r²SCAN+U can choose the wrong magnetic order, or give one to a crystal that really has none."], "caution": "The crystal's structure or ground state is in some doubt; see the notes after the results.", "structure": {"cell": {"a": 4.992, "b": 8.355, "c": 9.411, "beta": 93.05}, "sites": [["Ni", "4e", 0, 0.3372, 0.25], ["Au", "4a", 0, 0, 0], ["F", "8f", 0.1523, 0.1659, 0.1263], ["F", "8f", 0.1576, 0.4928, 0.1304], ["F", "8f", 0.1626, 0.1664, 0.6223]], "relaxed_in": "r²SCAN+U (U = 2.4 eV on Ni)", "starting_structure": "a calculated one from the Alexandria database"}, "values": {"sites": {"Ni": {"Vzz_1e21_V_per_m2": 2.54, "asymmetry": 0.69, "isotope": "61Ni", "quadrupole_coupling_size_MHz": 9.93, "highest_NQR_line_MHz": 5.35}, "Au": {"Vzz_1e21_V_per_m2": -28.5, "asymmetry": 0.02, "Vzz_axis": "towards a neighbouring F", "isotope": "197Au", "quadrupole_coupling_size_MHz": 378, "highest_NQR_line_MHz": 189}, "F1": {"Vzz_1e21_V_per_m2": 24.9, "asymmetry": 0.22}, "F2": {"Vzz_1e21_V_per_m2": 18.7, "asymmetry": 0.29}, "F3": {"Vzz_1e21_V_per_m2": 24.5, "asymmetry": 0.24}}}, "ground_state": {"method": "r²SCAN+U", "program": "our DFT code", "energy_above_hull_meV_per_atom": 54, "magnetic_order": "ferrimagnetic"}, "notes_on_the_results": {"notes": ["Among the atoms of Au, Vzz lies along 2 different directions.", "By Löwdin's projections in our DFT code, Au's d orbitals hold 8.54 electrons, and dxy + dx²−y² − (dxz + dyz)/2 − dz² is −0.48, with z along the axis of Vzz. These counts move charge from anions to cations, so they compare only between sites with like neighbours, and to about 0.03 electron. A positive imbalance makes Vzz more positive, but uneven p orbitals, which aren't counted, often outweigh it.", "The gradient at Au is less sure than the known error says. Those of linear gold(I) were 11 to 38% too small, and those of square-planar gold(III) up to 1.9 mm/s off, most of all where the measured one is near zero.", "The gradient at Ni is less sure than the known error says. In our repeats of gradients over 0.3 × 10²¹ V/m² that passed our other checks, our DFT code's and VASP's sizes differed by over a quarter at 17 of 48 sites of Ni, against 4% of the sites of most other elements.", "The remaining notes are on the crystal's structure and ground state.", "The crystal's relaxation began in space group P-31c with 16 atoms in the primitive cell, and didn't keep that symmetry.", "The crystal has moments on Au, which has no U, and in our tests on such compounds the gap in r²SCAN+U was typically a third of HSE06's."]}, "run_times": {"this_property": ["Our DFT code, r²SCAN+U single point with electric field gradients (32 atoms, 96 k-points, spin-polarised): 60 s on 16 vCPUs (Intel Xeon).", "Our DFT code, r²SCAN+U single point (32 atoms, 96 k-points, spin-polarised): 73 s on 16 vCPUs (AMD EPYC).", "Together these used 35 vCPU-minutes."]}}